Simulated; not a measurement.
{"material": "amorphous SiO₂/largely crystalline HfO₂ with an oxide layer of 50% B and 50% Bi", "family": "dipole layers between amorphous silica and largely crystalline hafnia", "design": {"dopant": "Bi", "codopant": "B", "share": 50}, "added_cations_1e14_per_cm2": {"B": 3.63, "Bi": 3.63}, "method": "Learned potentials made this structure. NEP89 quenched the two films, and PET-MAD relaxed them, and then, with every mass set to 25 u, melted the middle of the stack at 5000 K, held it at 3200 K for 4.5 ps, cooled it to 1400 K in 9 ps and then to 100 K, and relaxed it. r²SCAN at 500 eV (PAW, Γ point, dipole correction) then relaxed it for up to 12 steps, towards 0.12 eV/Å. Atoms tagged 0 stayed where the potentials put them, and those tagged 2 moved as one body. The undoped stacks' and crystalline oxides' values were calculated beforehand in the DFT code, with the same PAW files. A threshold shift is the vacuum step of a blank, which is the same stack with a layer of HfO₂, less this stack's.", "check_against_measurements": "This method missed its check: for six elements, differences between mean shifts were 0.32 V off, where 0.25 was allowed and predicting no change gives 0.44. That supports a large change's direction, and not its size. The other quantities are unchecked. No measured shift was compared for B. No measured shift was compared for Bi.", "limits": "There is no silicon channel, gate metal or fixed charge, and the layer was put at the interface by hand. The potentials have no explicit long-range electrostatics. PET-MAD's energies favour large dipoles more than r²SCAN's do, so it probably exaggerates differences between layers. The slab's free faces can set its gap. The melt's height is fixed by an assumed volume for each oxide, which the added thickness mostly repeats.", "note": "This is one small glass. Its step scatters from glass to glass by 0.6 to 1.2 V, depending on the layer, so only the mean of many is a prediction. A state's shares are as the DFT code divides it among the atoms, and another division would give other shares.", "zero_of_the_shifts": "The blank only adds HfO₂ to HfO₂, which should shift nothing, yet its vacuum step lies 0.26 ± 0.05 V from that of the stack with no layer, for an unknown cause. So the zero of these shifts is unsure by about that much, and those from the blank were mostly more negative than the measured ones.", "threshold_shift_of_all_cells_V": {"mean": -0.601, "standard_error": 0.066, "cells": 128, "mean_from_the_stack_with_no_layer": -0.336}, "r2SCAN": {"vacuum_step_hafnia_less_silica_eV": -0.904, "slab_gap_eV": 3.659, "highest_filled_state_shares": {"O": 0.82, "Si": 0.02, "Hf": 0.02, "B": 0.01, "Bi": 0.14}, "lowest_empty_state_shares": {"O": 0.44, "Si": 0.01, "Hf": 0.05, "B": 0.01, "Bi": 0.5}, "threshold_shift_V": -0.667, "largest_force_left_eV_per_angstrom": 0.077, "dopants": {"B": {"effective_coordination_number": 3.22, "oxygen_bond_angstrom": 1.403, "share_of_its_oxygens_on_Si": 0.15, "share_of_its_oxygens_on_Hf": 0.62}, "Bi": {"effective_coordination_number": 3.28, "oxygen_bond_angstrom": 2.144, "share_of_its_oxygens_on_Si": 0.17, "share_of_its_oxygens_on_Hf": 0.58}}, "Si_O_Si_bridges": 46, "oxygens_on_one_Si": 4, "O_O_bonds": 0}, "structure_from_the_learned_potentials": {"cell_angstrom": [10.5, 10.5, 29.0], "elements": "O Si Si O O Si Si O O Si O O O O O O Si Si O O O O O Si O O O O O Si O O Si Si Si O O O O O Si O Si O O Si O Si O O O O O O Si Si Si O Si O Si O O O O O Si Si Si O O O O O O O Hf O O Hf Hf O Hf O Hf O O Hf O O O Hf O O Hf O Hf O O Hf O O O O Hf O O O Hf Hf O O O Hf O Hf O Hf O O O Hf O Hf O Hf O O O Hf O O Hf O O Hf O Hf O O O Hf O O O B Bi O O B Bi O O O O O Bi Bi O O B O O B", "tags": "01110110100100100000110011110000010110001101001101000110001101001101100012212112121121211212222111121122221221122221211121122112121112212211212211111111111111111111", "positions_angstrom": [[3.617, 1.126, 7.306], [0.138, 2.309, 12.943], [8.622, 1.747, 11.837], [8.486, 1.18, 10.322], [2.63, 7.328, 5.48], [6.934, 5.663, 11.541], [1.685, 1.161, 10.719], [6.095, 4.151, 5.717], [7.55, 6.636, 12.725], [1.507, 3.139, 6.102], [9.418, 0.23, 5.934], [1.818, 8.242, 9.833], [2.141, 4.634, 5.863], [0.182, 6.115, 5.926], [5.982, 2.868, 10.127], [10.441, 2.784, 5.77], [6.279, 2.517, 5.907], [1.749, 6.162, 6.256], [7.219, 9.412, 6.785], [8.988, 1.961, 7.856], [2.104, 10.255, 11.398], [9.69, 0.912, 12.779], [2.459, 2.173, 5.206], [8.832, 9.543, 6.886], [6.229, 4.374, 12.215], [4.174, 8.565, 10.892], [8.562, 7.917, 10.68], [1.998, 7.784, 12.353], [9.32, 8.074, 6.49], [2.61, 7.685, 8.575], [4.846, 8.746, 6.246], [6.202, 2.205, 7.506], [6.778, 5.261, 6.707], [8.384, 8.031, 12.301], [9.443, 6.507, 6.862], [0.443, 1.042, 9.677], [9.464, 3.157, 12.101], [1.699, 2.822, 7.697], [9.465, 6.393, 8.493], [7.808, 2.2, 5.455], [0.638, 6.822, 12.437], [5.806, 6.531, 10.78], [3.26, 8.761, 6.023], [0.138, 6.338, 10.94], [5.09, 1.649, 5.19], [9.194, 1.832, 6.232], [2.915, 1.671, 9.813], [2.56, 8.748, 11.168], [9.324, 9.931, 8.385], [8.165, 5.362, 10.531], [3.969, 6.852, 8.889], [2.619, 8.9, 7.501], [6.53, 4.688, 8.207], [8.21, 8.474, 15.28], [5.914, 2.822, 11.75], [3.077, 2.262, 8.333], [6.088, 8.315, 7.153], [6.265, 6.781, 6.662], [9.261, 6.5, 10.091], [1.421, 2.17, 11.95], [3.602, 1.123, 5.676], [7.107, 1.902, 12.347], [8.343, 5.433, 6.362], [1.749, 6.509, 7.863], [7.58, 9.212, 13.059], [4.574, 2.183, 12.396], [5.746, 3.326, 8.584], [9.453, 0.919, 9.051], [5.039, 7.594, 9.874], [5.972, 8.356, 8.785], [3.092, 10.142, 5.173], [4.138, 3.494, 8.434], [0.351, 7.034, 16.062], [0.276, 7.889, 21.804], [0.325, 9.64, 23.758], [9.391, 2.444, 19.958], [1.691, 9.639, 22.284], [3.321, 7.492, 18.601], [8.946, 7.785, 18.223], [6.94, 2.632, 22.302], [10.485, 7.814, 19.702], [5.528, 0.887, 21.814], [7.966, 2.352, 18.446], [4.93, 2.034, 14.747], [9.532, 4.383, 23.394], [6.592, 6.1, 20.189], [8.384, 9.636, 23.824], [10.359, 4.188, 19.64], [2.928, 3.411, 16.358], [8.051, 4.382, 22.015], [9.454, 6.044, 19.886], [6.94, 6.133, 22.302], [3.126, 9.637, 23.818], [8.386, 6.136, 23.824], [1.691, 2.638, 22.281], [6.632, 9.64, 20.217], [5.119, 7.955, 19.742], [7.58, 5.786, 16.395], [4.174, 9.91, 16.585], [6.943, 9.634, 22.298], [1.47, 9.569, 20.086], [6.447, 7.91, 18.275], [5.57, 2.632, 23.774], [5.524, 4.382, 21.816], [1.69, 6.139, 22.284], [2.806, 7.889, 22.0], [1.582, 6.294, 19.983], [8.054, 7.884, 22.01], [9.53, 7.885, 23.394], [4.957, 4.521, 19.833], [0.768, 3.767, 17.885], [5.526, 7.878, 21.815], [8.384, 2.632, 23.827], [9.532, 0.886, 23.393], [5.57, 6.13, 23.774], [2.629, 9.534, 18.157], [0.274, 4.387, 21.802], [5.22, 1.042, 19.653], [0.894, 8.388, 17.934], [9.408, 9.56, 20.028], [0.327, 2.638, 23.759], [5.582, 0.95, 16.306], [6.662, 2.572, 19.995], [4.273, 4.386, 23.396], [5.569, 9.634, 23.765], [2.635, 2.834, 18.33], [4.042, 2.702, 19.987], [2.808, 0.886, 21.998], [8.649, 4.24, 18.35], [4.273, 7.885, 23.396], [4.362, 1.672, 17.818], [1.387, 2.651, 20.123], [0.174, 0.79, 19.649], [2.804, 4.391, 22.0], [0.326, 6.136, 23.76], [7.918, 9.485, 18.646], [0.279, 0.892, 21.802], [4.274, 0.885, 23.394], [6.622, 0.576, 18.108], [5.923, 4.801, 18.106], [8.057, 0.885, 22.007], [7.761, 6.125, 18.506], [3.127, 2.637, 23.81], [3.127, 6.139, 23.815], [3.17, 4.893, 18.762], [7.458, 9.286, 14.484], [3.727, 9.03, 14.753], [9.15, 0.696, 18.146], [1.702, 0.871, 18.201], [0.984, 8.074, 16.591], [5.936, 4.432, 16.067], [4.027, 6.257, 20.381], [6.906, 2.644, 16.596], [0.529, 2.688, 14.431], [9.89, 7.86, 12.927], [0.777, 5.705, 13.526], [9.086, 6.56, 14.979], [1.198, 4.281, 15.7], [6.546, 10.128, 15.052], [1.932, 8.92, 16.033], [2.925, 6.241, 19.376], [4.16, 9.796, 19.49], [3.744, 0.288, 13.632], [4.41, 1.499, 13.612]]}, "structure_after_r2SCAN": {"cell_angstrom": [10.5, 10.5, 29.0], "elements": "O Si Si O O Si Si O O Si O O O O O O Si Si O O O O O Si O O O O O Si O O Si Si Si O O O O O Si O Si O O Si O Si O O O O O O Si Si Si O Si O Si O O O O O Si Si Si O O O O O O O Hf O O Hf Hf O Hf O Hf O O Hf O O O Hf O O Hf O Hf O O Hf O O O O Hf O O O Hf Hf O O O Hf O Hf O Hf O O O Hf O Hf O Hf O O O Hf O O Hf O O Hf O Hf O O O Hf O O O B Bi O O B Bi O O O O O Bi Bi O O B O O B", "tags": "01110110100100100000110011110000010110001101001101000110001101001101100012212112121121211212222111121122221221122221211121122112121112212211212211111111111111111111", "positions_angstrom": [[3.617, 1.126, 7.306], [0.15, 2.3, 12.936], [8.636, 1.742, 11.829], [8.498, 1.17, 10.317], [2.63, 7.328, 5.48], [6.996, 5.707, 11.541], [1.702, 1.137, 10.723], [6.095, 4.151, 5.717], [7.628, 6.707, 12.691], [1.507, 3.139, 6.102], [9.418, 0.23, 5.934], [1.834, 8.273, 9.824], [2.141, 4.634, 5.863], [0.182, 6.115, 5.926], [6.015, 2.916, 10.125], [10.441, 2.784, 5.77], [6.279, 2.517, 5.907], [1.749, 6.162, 6.256], [7.219, 9.412, 6.785], [8.988, 1.961, 7.856], [2.136, 10.241, 11.428], [9.694, 0.91, 12.783], [2.459, 2.173, 5.206], [8.832, 9.543, 6.886], [6.323, 4.42, 12.237], [4.207, 8.575, 10.88], [8.641, 7.918, 10.598], [2.093, 7.7, 12.3], [9.32, 8.074, 6.49], [2.61, 7.685, 8.575], [4.846, 8.746, 6.246], [6.202, 2.205, 7.506], [6.778, 5.261, 6.707], [8.494, 8.054, 12.207], [9.443, 6.507, 6.862], [0.459, 1.004, 9.679], [9.482, 3.146, 12.079], [1.699, 2.822, 7.697], [9.465, 6.393, 8.493], [7.808, 2.2, 5.455], [0.722, 6.773, 12.341], [5.839, 6.535, 10.772], [3.26, 8.761, 6.023], [0.219, 6.299, 10.851], [5.09, 1.649, 5.19], [9.194, 1.832, 6.232], [2.923, 1.65, 9.804], [2.594, 8.74, 11.162], [9.324, 9.931, 8.385], [8.212, 5.363, 10.534], [3.969, 6.852, 8.889], [2.619, 8.9, 7.501], [6.53, 4.688, 8.207], [8.491, 8.761, 15.183], [5.966, 2.89, 11.743], [3.077, 2.262, 8.333], [6.088, 8.315, 7.153], [6.265, 6.781, 6.662], [9.312, 6.479, 10.071], [1.427, 2.157, 11.937], [3.602, 1.123, 5.676], [7.119, 1.911, 12.324], [8.343, 5.433, 6.362], [1.749, 6.509, 7.863], [7.735, 9.273, 12.926], [4.594, 2.338, 12.383], [5.746, 3.326, 8.584], [9.466, 0.914, 9.051], [5.052, 7.586, 9.869], [5.972, 8.356, 8.785], [3.092, 10.142, 5.173], [4.138, 3.494, 8.434], [0.822, 7.183, 15.791], [0.67, 7.937, 21.629], [0.718, 9.688, 23.584], [9.753, 2.482, 19.8], [2.084, 9.686, 22.109], [3.714, 7.539, 18.434], [9.335, 7.815, 17.999], [7.333, 2.679, 22.127], [10.875, 7.858, 19.519], [5.922, 0.934, 21.639], [8.357, 2.404, 18.28], [5.243, 2.171, 14.659], [9.925, 4.43, 23.219], [6.965, 6.152, 20.022], [8.777, 9.684, 23.649], [10.708, 4.241, 19.503], [3.158, 3.406, 16.156], [8.444, 4.429, 21.84], [9.82, 6.109, 19.73], [7.333, 6.18, 22.127], [3.52, 9.684, 23.643], [8.779, 6.184, 23.649], [2.084, 2.685, 22.106], [7.034, 9.679, 20.034], [5.507, 7.996, 19.577], [7.9, 5.863, 16.254], [4.583, 10.009, 16.536], [7.336, 9.681, 22.123], [1.85, 9.619, 19.923], [6.826, 7.954, 18.104], [5.963, 2.68, 23.6], [5.918, 4.429, 21.641], [2.083, 6.186, 22.109], [3.199, 7.937, 21.825], [1.97, 6.348, 19.804], [8.448, 7.931, 21.836], [9.923, 7.932, 23.219], [5.318, 4.546, 19.68], [1.093, 3.81, 17.743], [5.919, 7.925, 21.64], [8.778, 2.679, 23.652], [9.925, 0.933, 23.218], [5.964, 6.178, 23.6], [3.023, 9.588, 18.016], [0.668, 4.435, 21.627], [5.602, 1.102, 19.513], [1.28, 8.451, 17.76], [9.79, 9.594, 19.829], [0.72, 2.686, 23.584], [5.934, 1.082, 16.2], [7.036, 2.63, 19.823], [4.666, 4.434, 23.221], [5.962, 9.682, 23.59], [2.988, 2.894, 18.159], [4.397, 2.733, 19.854], [3.202, 0.934, 21.823], [9.019, 4.295, 18.19], [4.666, 7.933, 23.221], [4.764, 1.821, 17.664], [1.75, 2.712, 19.952], [0.553, 0.839, 19.476], [3.197, 4.438, 21.825], [0.719, 6.184, 23.585], [8.311, 9.531, 18.453], [0.672, 0.939, 21.627], [4.668, 0.932, 23.22], [7.01, 0.643, 17.944], [6.293, 4.829, 17.958], [8.45, 0.932, 21.832], [8.128, 6.171, 18.358], [3.521, 2.685, 23.636], [3.521, 6.187, 23.64], [3.544, 4.934, 18.586], [7.645, 9.401, 14.338], [4.217, 9.19, 14.661], [9.549, 0.752, 17.965], [2.095, 0.928, 18.06], [1.43, 8.187, 16.412], [6.295, 4.497, 15.917], [4.407, 6.295, 20.218], [7.311, 2.715, 16.41], [0.542, 2.674, 14.426], [10.015, 7.883, 12.792], [0.76, 5.639, 13.419], [9.41, 6.814, 14.951], [1.393, 4.267, 15.578], [6.601, 10.134, 14.836], [2.39, 9.032, 15.904], [3.314, 6.29, 19.206], [4.557, 9.855, 19.343], [3.865, 0.471, 13.678], [4.556, 1.655, 13.606]]}, "run_times": ["melt and quench of 2 cells with the learned potential PET-MAD, 64 runs (164 atoms): 2,165 to 8,249 s each on 4 vCPUs (AMD EPYC, Intel Xeon).", "r²SCAN relaxation, 128 runs (164 atoms): 113 to 926 s each on 16 vCPUs (AMD EPYC, Intel Xeon).", "HSE06 single point, 4 runs (164 atoms): 850 to 1,168 s each on 16 vCPUs (Intel Xeon)."]}